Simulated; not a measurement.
{"what": "The least recoil energy that knocks GaF off a surface, as in sputtering and in the ion step of plasma atomic layer etching", "surface": "a rearranged form of amorphous InGaZnO₄ with OH, then modified (OH replaced by F: 6 in the cell, or 5.2 per nm²)", "kick": "It's given to the group GaF, led by its Ga, with ligands that it shared with its neighbours, along the outward normal. All its atoms get the same velocity, whereas a real collision usually hits one. Of a recoil of the Ga alone, only 79% would be the motion of the group as a whole, so its threshold could be quite different.", "series": "Other records change the material, its ending, the modifier, its coverage, the kicked atoms or the angle.", "method": "Born–Oppenheimer molecular dynamics in plane-wave PAW DFT, with r²SCAN in VASP, a cutoff of 400 eV and no dipole correction. It has Γ alone, Gaussian smearing of 0.08 eV, whose free energy it follows, and the PAW files F, Ga_d, H, In_d, O and Zn.", "search": "The kicked atoms are given one common velocity, and the rest start still, at 0 K. Velocity Verlet moves them on VASP's forces, with no thermostat and a time step that keeps each move under about 0.1 Å. As bonds stretch, the electrons are solved again from spin-polarised starts, and a lower state is taken. A trial near the threshold then goes back to about where that state became the lower. The energy that it still gains is added to the outward motion of the kicked atoms and their ligands. A trial ends once the leading atom has turned back, or has come clear, with whatever it carries, by 2.5 Å more than the covalent radii's sum and at least 4 Å, or by 0.8 Å less once it's over the whole slab and pulled by under 0.2 eV/Å. One that does neither in 1.6 ps or 700 steps, or that nears the slab's next image, counts as not leaving. One that is clear counts as leaving if it has energy to spare. That is its kinetic energy along the normal, less the binding that remains and the numerical drift of the total energy, of which a hot molecule, or one with atoms that weren't kicked, is charged only its rise's share. The binding comes from the slab and the fragment calculated apart, each neutral and as it stands. Kicks are tried until one that takes it off and one that doesn't lie within 6%. That assumes that a stronger kick never does less, which can fail where the atom runs into others or can take them with it.", "limits": "This is one site and one direction, and counts only the first flight. What leaves is taken to be neutral, and the electrons stay in their lowest state that was found. Their total spin is free to change, which a real flight may be too quick for, and would then cost more. There are no vibrations, which would spread the threshold, and no spin–orbit coupling, which would lower it for a heavy open-shell atom. It isn't the ion energy at which sputtering begins, since an ion passes on only part of its energy, and that has to be turned outwards.", "check_against_measurements": "Three thresholds in r²SCAN were checked against electron-beam damage. A threshold's largest part is the energy to free an atom, which was checked by 24 elements' cohesive energies, without zero-point or spin–orbit terms. In r²SCAN those are a mean of 0.36 eV (6%) off, and the differences between elements 0.51 eV (25%), of which 94% have the right sign. The three thresholds meet the marks that were set beforehand, and those differences miss theirs, of 20%. Neither check has a surface of this sort, so it's unchecked.", "slab": "Ga₁₂In₁₂Zn₁₂F₆H₈O₄₉, over 116 Å². The slab was cut from a glass that the learned potential PET-MAD-S 1.6 quenched from the melt, and that r²SCAN+rVV10 relaxed to zero stress. Its lower part is held, and carries three split water molecules. That potential placed the water, and annealed the slab, and r²SCAN+rVV10 then chose among several forms. This is one patch of 1.2 nm² of one glass, whose sites differ from each other and from other patches'. All that, and any count in its name, describes the surface as it was first made. A further search with nothing added, on learned potentials and then in DFT, found a rearranged form, which is the start here. Its energy against the first, in eV a cell, is -0.44 in r²SCAN+rVV10, -0.20 in RPBE and -0.43 in rev-vdW-DF2. Back bonds broken: 3 Ga–O, 2 In–O and 1 Zn–O. New ones: 2 In–O, 1 Ga–O and 1 Zn–O. A real surface needn't have this form. The modified layer is the lowest, in r²SCAN+rVV10 in our DFT code, of those that learned potentials proposed after 6,909 trial structures. A plasma leaves a layer that is less ordered, and often thicker. Its lattice is r²SCAN+rVV10's, from our DFT code. Its free atoms were relaxed in r²SCAN in VASP, to a largest force of 0.03 eV/Å.", "threshold_in_r²SCAN": {"no_threshold": "The search was stopped unfinished, for want of computing time. A kick of 14.75 eV took the Ga off, as GaFO. One of 11.8 eV didn't."}, "the_kicked_atoms": {"about": "In r²SCAN, before the kick. Bonds are judged by distance, up to 1.25 times the covalent radii's sum, but none is counted between a compound's cations, and only one for an H on a non-metal. Bader's charges scatter by about 0.1 e between like atoms.", "kicked_mass_Da": 88.7, "depth_of_the_Ga_under_the_highest_atom_Å": 1.74, "bonds_to_the_rest_Å": {"Ga–O": [1.81, 1.86, 2.03], "F–Zn": [2.08]}, "bonds_within_the_group_Å": {"Ga–F": [1.84]}, "in_the_way": "Going straight, a kicked Ga would pass 1.40 Å from O 87. They're 1.81 Å apart at rest, and their covalent radii sum to 1.88. That atom is carried off too.", "Bader_charges_e": {"the_kicked_Ga": 1.92, "the_whole_group": 1.16, "mean_of_the_atoms_that_hold_it": {"O": -1.25, "Zn": 1.39}}, "the_slab's_gap_on_these_k_points_eV": 1.93}, "frozen_removal_energy": {"about": "The energy to take the kicked atoms far away with every atom frozen, theirs and the slab's, as single points on the r²SCAN structure. The slab and the free atoms are each neutral, and each the lowest that a few starting spins led to. The other methods start from r²SCAN's electronic states, and only rVV10 has long-range dispersion. Nothing relaxes, so it's more than a desorption energy.", "eV": {"r²SCAN": 8.21, "r²SCAN+rVV10": 8.53, "PBEsol": 8.06, "RPBE": 6.31, "HSE06": 8.09}, "the_methods": "agree that it costs energy", "spread_eV": 2.22, "spread_%_of_r²SCAN's": 27.1, "moments_in_r²SCAN_μB": {"free GaF": 0, "the slab that is left": 2.0}}, "trials_in_r²SCAN": [{"kick_eV": 11.8, "outcome": "the Ga turned back", "after_fs": 294, "steps_calculated": 196, "highest_rise_of_the_group's_centre_Å": 4.75, "gained_by_changes_of_spin_state_eV": 0.02, "drift_of_the_total_energy_%_of_the_kick": 0.2}, {"kick_eV": 14.75, "outcome": "GaFO leaves", "after_fs": 246, "steps_calculated": 164, "highest_rise_of_the_group's_centre_Å": 6.65, "kinetic_energy_along_the_normal_eV": 0.8, "binding_that_remains_eV": 0.17, "spare_eV": 0.59, "gained_by_changes_of_spin_state_eV": 0.02, "drift_of_the_total_energy_%_of_the_kick": 0.6}], "the_slowest_flight_that_left": {"about": "In r²SCAN, after the kick of 14.75 eV. The rise, the kinetic energy and the pull are along the normal, for the centre of mass of the kicked atoms with any ligands that hung on them, less any that have broken away. Their moment is that within the PAW spheres, which hold only part of it.", "columns": ["fs", "rise_Å", "kinetic_energy_eV", "the_cell's_potential_energy_eV", "pull_back_eV_per_Å", "moment_μB"], "rows": [[10.3, 0.57, 12.83, 1.33, 5.21, 0.0], [19.3, 1.03, 10.98, 2.18, 3.22, 0.0], [29.8, 1.52, 9.47, 4.15, 2.94, 0.0], [41.8, 2.04, 7.96, 5.24, 2.83, 0.0], [53.8, 2.52, 6.75, 5.54, 1.8, 0.0], [67.3, 3.03, 6.38, 6.24, 1.36, 0.0], [80.8, 3.51, 5.36, 6.87, 2.45, 0.26], [97.3, 4.04, 4.14, 8.17, 2.21, 0.24], [113.8, 4.5, 3.1, 8.48, 2.4, 0.22], [136.3, 5.01, 1.71, 9.05, 2.17, 0.11], [161.8, 5.52, 1.79, 9.47, 3.03, 0.1], [196.3, 6.01, 1.0, 10.65, -5.5, 0.0], [233.8, 6.51, 0.39, 9.99, -1.45, 0.06]], "hardest_pull_eV_per_Å": 5.27, "at_a_rise_of_Å": 0.49, "as_GaFO_comes_clear": {"angle_from_the_normal_deg": 48, "kinetic_energy_of_its_sideways_motion_eV": 0.97, "kinetic_energy_of_its_rotation_and_vibration_eV": 1.14, "kinetic_energy_of_the_slab_eV": 1.77, "largest_move_of_an_atom_of_the_slab_Å": 0.94}}, "tests_of_the_method": {"The frozen removal energy in r²SCAN on a shifted 2×2 mesh": {"eV": 8.22, "difference_eV": 0.01, "difference_%": 0.1}}, "structure": {"about": "In Å, with atoms counted from 0.", "cell": [[10.829, 0.0, 0.0], [0.318, 10.751, 0.0], [0.0, 0.0, 25.3]], "symbols": ["O", "O", "Zn", "Zn", "O", "In", "In", "O", "O", "O", "Zn", "O", "O", "In", "Ga", "Ga", "O", "O", "O", "O", "O", "Zn", "O", "In", "In", "O", "O", "O", "O", "In", "O", "In", "Zn", "O", "Ga", "Zn", "In", "O", "Zn", "O", "O", "H", "H", "O", "H", "H", "O", "H", "H", "In", "O", "O", "O", "O", "Ga", "O", "O", "Zn", "O", "O", "Ga", "O", "O", "O", "Ga", "Ga", "In", "Zn", "Zn", "In", "In", "Ga", "O", "O", "O", "Ga", "O", "O", "Zn", "Zn", "O", "O", "O", "O", "Ga", "Ga", "Ga", "O", "O", "F", "F", "O", "O", "H", "F", "F", "F", "F", "H"], "positions": [[8.868, 9.608, 3.05], [4.489, 2.702, 5.114], [3.717, 7.121, 3.902], [6.086, 3.032, 4.03], [6.423, 4.947, 3.963], [3.377, 4.463, 5.578], [2.622, 1.39, 5.402], [1.716, 3.176, 5.243], [3.888, 10.652, 4.162], [0.259, 7.92, 5.051], [0.766, 6.134, 4.088], [2.601, 5.678, 4.016], [10.501, 5.272, 5.447], [7.698, 0.346, 4.124], [4.83, 9.322, 5.173], [9.493, 8.29, 4.071], [5.386, 7.717, 4.442], [3.435, 8.628, 6.243], [8.09, 4.944, 6.619], [6.345, 10.305, 5.376], [8.415, 7.617, 5.45], [1.709, 9.127, 5.236], [9.246, 10.39, 5.787], [6.727, 6.307, 5.645], [10.23, 7.105, 6.838], [7.258, 2.042, 5.269], [2.184, 5.177, 7.183], [3.678, 0.929, 7.12], [9.913, 2.411, 6.734], [0.573, 3.853, 6.89], [4.987, 5.459, 6.582], [7.68, 9.351, 6.783], [4.381, 7.154, 7.381], [0.994, 0.127, 5.881], [10.218, 0.599, 6.681], [8.079, 2.971, 6.749], [5.629, 1.426, 6.6], [6.286, 7.765, 7.385], [2.419, 8.978, 7.968], [6.467, 2.804, 7.964], [10.09, 6.826, 2.95], [9.985, 6.903, 2.0], [9.552, 5.044, 5.396], [6.706, 1.677, 2.732], [6.159, 1.301, 2.038], [6.772, 5.285, 3.134], [2.513, 8.651, 3.381], [1.832, 8.44, 2.737], [3.297, 10.146, 3.561], [2.405, 5.447, 9.259], [0.558, 8.527, 7.851], [3.332, 7.41, 8.927], [10.43, 5.444, 8.227], [7.21, 5.709, 9.261], [10.274, 9.301, 9.126], [8.78, 8.275, 8.451], [6.592, 0.103, 8.01], [5.842, 4.641, 8.215], [2.862, 10.213, 9.392], [1.423, 2.188, 8.141], [2.853, 1.174, 8.743], [9.836, 0.316, 8.531], [3.49, 1.952, 10.288], [8.779, 3.013, 9.415], [8.848, 4.889, 8.958], [7.118, 7.532, 9.055], [7.3, 1.4, 9.431], [4.166, 8.613, 10.244], [9.542, 0.403, 11.851], [1.975, 2.502, 11.828], [10.673, 2.182, 9.448], [4.693, 3.293, 10.662], [8.296, 7.972, 11.829], [0.394, 1.193, 11.179], [10.28, 6.433, 12.869], [7.859, 3.699, 11.603], [7.893, -0.007, 10.881], [1.064, 3.916, 10.389], [10.276, 8.273, 12.33], [1.846, 10.231, 11.168], [6.424, 2.762, 10.88], [6.087, 8.559, 10.172], [9.26, 5.01, 10.942], [10.91, 9.285, 10.827], [8.478, 6.231, 12.34], [7.142, 9.363, 11.494], [0.262, 5.184, 11.662], [7.282, 4.971, 12.762], [4.352, 4.658, 9.521], [5.913, 9.788, 12.701], [9.796, -0.802, 13.347], [2.963, 8.673, 11.768], [1.572, 6.363, 10.978], [1.985, 7.149, 11.4], [3.753, 3.663, 12.253], [0.907, 3.95, 12.994], [8.907, 2.341, 12.276], [2.754, 11.441, 12.689], [3.44, 8.882, 12.586]], "held_atoms": [0, 1, 2, 3, 4, 5, 6, 7, 8, 9, 10, 11, 12, 13, 14, 15, 16, 17, 18, 19, 20, 21, 22, 23, 24, 25, 26, 27, 28, 29, 30, 31, 32, 33, 34, 35, 36, 37, 38, 39, 40, 41, 42, 43, 44, 45, 46, 47, 48], "kicked_atoms": [75, 96], "direction_of_the_kick": [0, 0, 1], "moves_of_over_0.2_Å_by_the_end_of_the_trial_at_14.75_eV": {"O 52": [-0.1, -0.16, 0.08], "O 53": [0.21, -0.17, 0.09], "O 56": [-0.14, -0.09, 0.12], "O 59": [-0.12, -0.15, -0.04], "O 62": [-0.2, 0.04, 0.03], "Ga 64": [0.2, -0.15, 0.72], "Ga 65": [0.08, -0.22, 0.01], "In 66": [-0.18, -0.14, 0.17], "Zn 67": [0.22, -0.07, 0.05], "Zn 68": [-0.02, -0.46, -0.2], "O 72": [0.06, -0.28, 0.89], "O 73": [-0.18, -0.17, -0.01], "O 74": [0.46, -0.02, 0.33], "Ga 75": [-0.49, 1.4, 6.52], "O 76": [-0.1, -0.5, 0.3], "O 77": [-0.16, -0.07, 0.16], "O 80": [-0.31, -0.42, -0.06], "O 81": [0.19, -0.43, 0.25], "O 82": [0.18, 0.01, 0.59], "O 83": [0.01, -0.31, -0.01], "Ga 84": [0.5, -0.18, 0.61], "Ga 85": [0.01, -0.51, 0.43], "Ga 86": [0.33, -0.14, 0.27], "O 87": [0.73, 0.31, 3.87], "F 89": [-0.05, -0.53, 0.41], "F 90": [-0.1, -0.15, 0.14], "O 91": [0.27, 0.08, 0.05], "O 92": [0.16, -0.05, 0.14], "F 95": [0.0, -0.28, 0.28], "F 96": [-2.41, 3.56, 7.1], "H 98": [0.3, 0.12, 0.02]}}, "run_times": ["r²SCAN relaxation in VASP (99 atoms): 2,236 s on 16 vCPUs (AMD EPYC).", "single point in VASP (r²SCAN), 5 runs (96 to 99 atoms): 157 to 2,308 s each on 16 vCPUs (AMD EPYC, Intel Xeon).", "single points of a free atom or molecule in VASP, in several spin states (r²SCAN), 2 runs (2 to 3 atoms): 70 s each on 16 vCPUs (AMD EPYC, Intel Xeon).", "a leg of a r²SCAN trajectory in VASP, 26 runs (99 atoms): 3,534 to 9,704 s each on 16 vCPUs (AMD EPYC, Intel Xeon).", "single points in VASP (r²SCAN, r²SCAN+rVV10, PBEsol, RPBE), 2 runs (97 to 99 atoms): 381 to 2,121 s each on 16 vCPUs (AMD EPYC).", "single points of a free atom or molecule in VASP, in several spin states (r²SCAN, r²SCAN+rVV10, PBEsol, RPBE) (2 atoms): 119 s on 16 vCPUs (AMD EPYC).", "r²SCAN single point in VASP, with Bader's charges by critic2 (99 atoms): 324 s on 16 vCPUs (AMD EPYC).", "single points in VASP (r²SCAN, HSE06), 2 runs (97 to 99 atoms): 1,276 to 3,083 s each on 16 vCPUs (AMD EPYC, Intel Xeon).", "single points of a free atom or molecule in VASP, in several spin states (r²SCAN, HSE06) (2 atoms): 135 s on 16 vCPUs (AMD EPYC)."]}